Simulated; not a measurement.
{"formula": "GeTe", "space_group": "Pnma", "property": "pair of antisites", "of": {"defect": "Ge and Te on each other's sites", "charge": 0}, "method": {"name": "r²SCAN+rVV10 supercell, relaxed in a fixed cell", "program": "dft", "known_error": "It wasn't checked against measurement; in seven tests a larger cell changed it by up to 0.34 eV, and may change it by more where the two atoms aren't neighbours or leave their sites."}, "notes": ["Two nearby atoms of unlike elements, from among Ge and Te, were exchanged in a supercell of 64 atoms that repeats every 12.4 Å, and all atoms were relaxed in the fixed cell.", "Only the neutral defect was calculated, though in a crystal with a gap a charged one may cost less.", "The values leave out spin–orbit coupling."], "caution": "The crystal's structure or ground state is in some doubt; see the notes after the results.", "values": {"energy_to_exchange_two_nearby_atoms_eV": 1.56}, "structure": {"cell": {"a": 11.815, "b": 4.14, "c": 4.635}, "sites": [["Ge", "4c", 0.1299, 0.25, 0.0945], ["Te", "4c", 0.358, 0.25, 0.9925]], "relaxed_in": "r²SCAN+rVV10", "starting_structure": "a calculated one from the Materials Project"}, "ground_state": {"method": "r²SCAN+rVV10", "program": "dft", "energy_above_hull_meV_per_atom": 57, "magnetic_order": "none"}, "notes_on_the_results": {"notes": ["The cheapest pair is Ge–Te (2.74 Å), whose exchange takes 1.56 eV.", "The mean distance to the atoms that were nearest to each site goes from 2.76 to 2.85 Å with Te on Ge's site (1 Ge and 2 Te, which end at 2.58 to 2.99 Å) and from 2.76 to 2.62 Å with Ge on Te's site (1 Te and 2 Ge). The only distance that shortens by 0.4 Å or more, to under 3.6 Å, is Ge–Ge, from 3.74 to 3.32 Å.", "The crystal's gap in r²SCAN+rVV10 is 0.30 eV, and the swap leaves no level deep in it, and no free electrons or holes.", "A learned potential (PET-OMat) gave DFT its first guesses, and found no other low minimum by pushing the atoms around this pair, leaving aside any in which it goes back. Also relaxed: Ge–Te (2.78 Å), 0.06 eV higher.", "The remaining notes are on the crystal's structure and ground state.", "Started from a learned potential's guess instead, DFT relaxes the crystal into another form, with space group Pnma and 26.71 Å³ per atom, which is 15 meV per atom lower.", "The crystal lies 57 meV per atom above another structure of this formula, one from Alexandria in space group R-3m.", "Another structure of this formula, one from the Materials Project in space group R3m, lies 32 meV per atom below the crystal.", "In r²SCAN+rVV10, a gap as narrow as this crystal's is often half the real one, or less."]}, "run_times": {"this_property": ["The learned potential PET-OMat, relaxations of a supercell with an antisite pair (64 atoms, 2 defect positions): 38 s on 16 vCPUs (AMD EPYC).", "r²SCAN+rVV10 relaxation in a fixed cell, 3 runs (64 atoms, 9 k-points): from 84 s (5 steps) to 2.6 min (8 steps) on 16 vCPUs (AMD EPYC), summing to 5.6 min.", "r²SCAN+rVV10 single point, 6 runs (64 atoms): from 89 s (9 k-points, spin-polarised) to 2.5 min (3×3×3 k-mesh) on 16 vCPUs, summing to 12 min.", "r²SCAN+rVV10 single point, 2 runs (8 atoms): 12 s (72 k-points) and 17 s (216 k-points) on 4 vCPUs (AMD EPYC).", "Together these used 4.9 vCPU-hours.", "Its runs, timed or not, include those on the perfect crystal."]}}